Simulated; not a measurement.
{"formula": "Ag3P2S8", "space_group": "P-3m1", "property": "Bader charges", "method": {"name": "r²SCAN+rVV10, with Bader's analysis of the density", "program": "our DFT code", "known_error": "In our tests on over 100 crystals, our DFT code's and VASP's mean charges of an element differed by 0.01 e in the median, and by about 0.3 e at most, in perchlorates, where our DFT code's match a calculation with all the electrons."}, "notes": ["Sites are numbered by element in the order of the structure's list, and are given only where an element's atoms differ by 0.05 e or more.", "A Bader charge is not an oxidation state: in a salt it's usually smaller, and in an alloy it also counts how the atoms share the space.", "Our own script averages the atoms' charges, and gives any maximum of the density on a bond between two like atoms of a non-metal or metalloid to those atoms.", "Electrons between the atoms, as in an electride, count as an atom's unless the density has a maximum there.", "The remaining notes are on the crystal's structure and ground state.", "r²SCAN+rVV10 can give a metal moments that are too large, or that the real one lacks, and can choose the wrong order."], "caution": "The crystal's structure or ground state is in some doubt; see the notes after the results.", "values": {"mean_charges_e": {"Ag": 0.6, "P": 1.72, "S": -0.66}, "charges_of_unlike_sites_e": {"S1": -0.91, "S2": -0.57}, "mean_basin_volumes_Å3": {"Ag": 17.6, "P": 9.9, "S": 29.3}}, "structure": {"cell": {"a": 7.791, "c": 6.083}, "sites": [["Ag", "3e", 0.5, 0, 0], ["P", "2d", "1/3", "2/3", 0.3738], ["S", "2d", "1/3", "2/3", 0.6972], ["S", "6i", 0.1923, 0.8077, 0.2376]], "relaxed_in": "r²SCAN+rVV10", "starting_structure": "a calculated one from the Open Quantum Materials Database"}, "ground_state": {"method": "r²SCAN+rVV10", "program": "our DFT code", "energy_above_hull_meV_per_atom": 95, "magnetic_order": "ferromagnetic", "kind_of_order_is_decided_in_this_method": false}, "notes_on_the_results": {"notes": ["The basins leave out 4% of the cell, where the density is under 0.001 electrons per bohr³.", "The remaining notes are on the crystal's structure and ground state.", "The crystal's relaxation moved far from the starting structure.", "The crystal's strongest bonds, judged by their lengths, formed layers before its relaxation, and now form a three-dimensional network.", "The magnetic order is undecided, since the lowest states are too close to rank with confidence.", "The ground state's bands, in r²SCAN+rVV10, touch or overlap only slightly, and that functional can close a real gap."]}, "run_times": {"this_property": ["Our DFT code, r²SCAN+rVV10 single point with Bader charges (13 atoms, 384 k-points, spin-polarised): 30 s on 16 vCPUs (AMD EPYC)."]}}